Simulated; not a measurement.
{"series": "Responses to fields and strains: AlN with n La on cation sites, in a cell of 48 formula units, with the dopants in quasi-random arrangement 4, stress-free", "what_changes": "the number n", "about": "These values are gathered from the members' own records, and the series may have further members that aren't given here. A pair of members is compared in the methods that have both. The methods disagree on it if two put it in opposite orders, each by more than any stated margin, and it's otherwise too close to tell if one is within that margin. Signs are counted likewise. A percentage is null where the mean size is within the margin. Agreement between methods doesn't show that they're right.", "quantities": [{"quantity": "the wurtzite phase's static permittivity along c", "methods_and_checks": ["DFT, for one domain at 0 K, from structures that the learned potential PET-MAD proposed. Each functional has its own relaxations. Against measurements, the static permittivity of stress-free cells in r²SCAN+rVV10 had errors of −35 to +15% (9 values) in AlN and its alloys."], "members": [{"member": "n = 0 (Al48N48)", "r²SCAN+rVV10": 9.15, "r²SCAN": 9.17, "PBEsol": 9.79, "LDA": 9.53, "HSE06": 9.15}, {"member": "n = 4 (Al44La4N48)", "r²SCAN+rVV10": 11.22, "r²SCAN": 11.24, "PBEsol": 12.01, "LDA": 11.76, "HSE06": 11.06}, {"member": "n = 8 (Al40La8N48)", "r²SCAN+rVV10": 13.63, "r²SCAN": 13.69, "PBEsol": 14.58, "LDA": 14.39, "HSE06": 13.34}, {"member": "n = 12 (Al36La12N48)", "note": "No value in r²SCAN+rVV10. It had 1 of its 24 columns turn over."}], "agreement": {"margin": 0.05, "all methods": {"on_each_member's_sign": {"agree": 3, "disagree": 0}, "on_each_pair's_order": {"agree": 3, "disagree": 0}}, "r²SCAN against r²SCAN+rVV10": {"on_each_member's_sign": {"agree": 3, "disagree": 0}, "on_each_pair's_order": {"agree": 3, "disagree": 0}, "mean_difference": 0.0333, "mean_absolute_difference_as_percent_of_the_mean_size": 0.3, "mean_absolute_difference_in_changes_between_members_as_percent_of_their_mean_size": 0.9}, "PBEsol against r²SCAN+rVV10": {"on_each_member's_sign": {"agree": 3, "disagree": 0}, "on_each_pair's_order": {"agree": 3, "disagree": 0}, "mean_difference": 0.793, "mean_absolute_difference_as_percent_of_the_mean_size": 7.0, "mean_absolute_difference_in_changes_between_members_as_percent_of_their_mean_size": 6.9}, "LDA against r²SCAN+rVV10": {"on_each_member's_sign": {"agree": 3, "disagree": 0}, "on_each_pair's_order": {"agree": 3, "disagree": 0}, "mean_difference": 0.56, "mean_absolute_difference_as_percent_of_the_mean_size": 4.9, "mean_absolute_difference_in_changes_between_members_as_percent_of_their_mean_size": 8.5}, "HSE06 against r²SCAN+rVV10": {"on_each_member's_sign": {"agree": 3, "disagree": 0}, "on_each_pair's_order": {"agree": 3, "disagree": 0}, "mean_difference": -0.15, "mean_absolute_difference_as_percent_of_the_mean_size": 1.3, "mean_absolute_difference_in_changes_between_members_as_percent_of_their_mean_size": 6.5}}}, {"quantity": "the wurtzite phase's e33, in C/m²", "methods_and_checks": ["DFT, for one domain at 0 K, from structures that the learned potential PET-MAD proposed. Each functional has its own relaxations. Against measurements, the constants e of stress-free cells in r²SCAN+rVV10 had errors of −13 to +24% (14 values) in AlN and its alloys."], "members": [{"member": "n = 0 (Al48N48)", "r²SCAN+rVV10": 1.51, "r²SCAN": 1.46, "PBEsol": 1.59, "LDA": 1.64, "HSE06": 1.53}, {"member": "n = 4 (Al44La4N48)", "r²SCAN+rVV10": 1.53, "r²SCAN": 1.47, "PBEsol": 1.63, "LDA": 1.7, "HSE06": 1.54}, {"member": "n = 8 (Al40La8N48)", "r²SCAN+rVV10": 1.52, "r²SCAN": 1.42, "PBEsol": 1.68, "LDA": 1.82, "HSE06": 1.46}, {"member": "n = 12 (Al36La12N48)", "note": "No value in r²SCAN+rVV10. It had 1 of its 24 columns turn over."}], "agreement": {"margin": 0.015, "all methods": {"on_each_member's_sign": {"agree": 3, "disagree": 0}, "on_each_pair's_order": {"agree": 0, "disagree": 2, "too_close_to_tell": 1}}, "r²SCAN against r²SCAN+rVV10": {"on_each_member's_sign": {"agree": 3, "disagree": 0}, "on_each_pair's_order": {"agree": 0, "disagree": 0, "too_close_to_tell": 3}, "mean_difference": -0.07, "mean_absolute_difference_as_percent_of_the_mean_size": 4.6, "mean_absolute_difference_in_changes_between_members_as_percent_of_their_mean_size": null}, "PBEsol against r²SCAN+rVV10": {"on_each_member's_sign": {"agree": 3, "disagree": 0}, "on_each_pair's_order": {"agree": 1, "disagree": 0, "too_close_to_tell": 2}, "mean_difference": 0.113, "mean_absolute_difference_as_percent_of_the_mean_size": 7.5, "mean_absolute_difference_in_changes_between_members_as_percent_of_their_mean_size": null}, "LDA against r²SCAN+rVV10": {"on_each_member's_sign": {"agree": 3, "disagree": 0}, "on_each_pair's_order": {"agree": 1, "disagree": 0, "too_close_to_tell": 2}, "mean_difference": 0.2, "mean_absolute_difference_as_percent_of_the_mean_size": 13.2, "mean_absolute_difference_in_changes_between_members_as_percent_of_their_mean_size": null}, "HSE06 against r²SCAN+rVV10": {"on_each_member's_sign": {"agree": 3, "disagree": 0}, "on_each_pair's_order": {"agree": 0, "disagree": 0, "too_close_to_tell": 3}, "mean_difference": -0.01, "mean_absolute_difference_as_percent_of_the_mean_size": 2.0, "mean_absolute_difference_in_changes_between_members_as_percent_of_their_mean_size": null}}}, {"quantity": "the wurtzite phase's d33 with its plane clamped, in pm/V", "methods_and_checks": ["DFT, for one domain at 0 K, from structures that the learned potential PET-MAD proposed. Each functional has its own relaxations. Against measurements, the constants d of stress-free cells in r²SCAN+rVV10 had errors of −22 to +28% (9 values) in AlN and its alloys."], "members": [{"member": "n = 0 (Al48N48)", "r²SCAN+rVV10": 3.92, "r²SCAN": 3.81, "PBEsol": 4.48, "LDA": 4.43, "HSE06": 4.02}, {"member": "n = 4 (Al44La4N48)", "r²SCAN+rVV10": 4.56, "r²SCAN": 4.41, "PBEsol": 5.29, "LDA": 5.27, "HSE06": 4.62}, {"member": "n = 8 (Al40La8N48)", "r²SCAN+rVV10": 5.45, "r²SCAN": 5.13, "PBEsol": 6.54, "LDA": 6.77, "HSE06": 5.24}, {"member": "n = 12 (Al36La12N48)", "note": "No value in r²SCAN+rVV10. It had 1 of its 24 columns turn over."}], "agreement": {"margin": 0.05, "all methods": {"on_each_member's_sign": {"agree": 3, "disagree": 0}, "on_each_pair's_order": {"agree": 3, "disagree": 0}}, "r²SCAN against r²SCAN+rVV10": {"on_each_member's_sign": {"agree": 3, "disagree": 0}, "on_each_pair's_order": {"agree": 3, "disagree": 0}, "mean_difference": -0.193, "mean_absolute_difference_as_percent_of_the_mean_size": 4.2, "mean_absolute_difference_in_changes_between_members_as_percent_of_their_mean_size": 13.7}, "PBEsol against r²SCAN+rVV10": {"on_each_member's_sign": {"agree": 3, "disagree": 0}, "on_each_pair's_order": {"agree": 3, "disagree": 0}, "mean_difference": 0.793, "mean_absolute_difference_as_percent_of_the_mean_size": 17.1, "mean_absolute_difference_in_changes_between_members_as_percent_of_their_mean_size": 34.6}, "LDA against r²SCAN+rVV10": {"on_each_member's_sign": {"agree": 3, "disagree": 0}, "on_each_pair's_order": {"agree": 3, "disagree": 0}, "mean_difference": 0.847, "mean_absolute_difference_as_percent_of_the_mean_size": 18.2, "mean_absolute_difference_in_changes_between_members_as_percent_of_their_mean_size": 52.9}, "HSE06 against r²SCAN+rVV10": {"on_each_member's_sign": {"agree": 3, "disagree": 0}, "on_each_pair's_order": {"agree": 3, "disagree": 0}, "mean_difference": -0.0167, "mean_absolute_difference_as_percent_of_the_mean_size": 2.7, "mean_absolute_difference_in_changes_between_members_as_percent_of_their_mean_size": 20.3}}}, {"quantity": "the wurtzite phase's thickness coupling kt², in %", "methods_and_checks": ["DFT, for one domain at 0 K, from structures that the learned potential PET-MAD proposed. Each functional has its own relaxations. Against measurements, the coupling of stress-free cells in r²SCAN+rVV10 had errors of −4 to +94% (7 values) in AlN and its alloys."], "members": [{"member": "n = 0 (Al48N48)", "r²SCAN+rVV10": 6.8, "r²SCAN": 6.4, "PBEsol": 7.6, "LDA": 7.9, "HSE06": 7.1}, {"member": "n = 4 (Al44La4N48)", "r²SCAN+rVV10": 6.5, "r²SCAN": 6.1, "PBEsol": 7.5, "LDA": 7.9, "HSE06": 6.8}, {"member": "n = 8 (Al40La8N48)", "r²SCAN+rVV10": 6.4, "r²SCAN": 5.7, "PBEsol": 7.9, "LDA": 8.8, "HSE06": 6.1}, {"member": "n = 12 (Al36La12N48)", "note": "No value in r²SCAN+rVV10. It had 1 of its 24 columns turn over."}], "agreement": {"margin": 0.15, "all methods": {"on_each_member's_sign": {"agree": 3, "disagree": 0}, "on_each_pair's_order": {"agree": 0, "disagree": 2, "too_close_to_tell": 1}}, "r²SCAN against r²SCAN+rVV10": {"on_each_member's_sign": {"agree": 3, "disagree": 0}, "on_each_pair's_order": {"agree": 2, "disagree": 0, "too_close_to_tell": 1}, "mean_difference": -0.5, "mean_absolute_difference_as_percent_of_the_mean_size": 7.6, "mean_absolute_difference_in_changes_between_members_as_percent_of_their_mean_size": 75.0}, "PBEsol against r²SCAN+rVV10": {"on_each_member's_sign": {"agree": 3, "disagree": 0}, "on_each_pair's_order": {"agree": 0, "disagree": 1, "too_close_to_tell": 2}, "mean_difference": 1.1, "mean_absolute_difference_as_percent_of_the_mean_size": 16.8, "mean_absolute_difference_in_changes_between_members_as_percent_of_their_mean_size": 175.0}, "LDA against r²SCAN+rVV10": {"on_each_member's_sign": {"agree": 3, "disagree": 0}, "on_each_pair's_order": {"agree": 0, "disagree": 1, "too_close_to_tell": 2}, "mean_difference": 1.63, "mean_absolute_difference_as_percent_of_the_mean_size": 24.9, "mean_absolute_difference_in_changes_between_members_as_percent_of_their_mean_size": 325.0}, "HSE06 against r²SCAN+rVV10": {"on_each_member's_sign": {"agree": 3, "disagree": 0}, "on_each_pair's_order": {"agree": 2, "disagree": 0, "too_close_to_tell": 1}, "mean_difference": 0.1, "mean_absolute_difference_as_percent_of_the_mean_size": 4.6, "mean_absolute_difference_in_changes_between_members_as_percent_of_their_mean_size": 150.0}}}, {"quantity": "the wurtzite phase's C33, in GPa", "methods_and_checks": ["DFT, for one domain at 0 K, from structures that the learned potential PET-MAD proposed. Each functional has its own relaxations. Against measurements, the stiffness of stress-free cells in r²SCAN+rVV10 had errors of −16 to +14% (19 values) in AlN and its alloys."], "members": [{"member": "n = 0 (Al48N48)", "r²SCAN+rVV10": 384.0, "r²SCAN": 384.0, "PBEsol": 354.0, "LDA": 371.0, "HSE06": 381.0}, {"member": "n = 4 (Al44La4N48)", "r²SCAN+rVV10": 335.0, "r²SCAN": 334.0, "PBEsol": 308.0, "LDA": 323.0, "HSE06": 333.0}, {"member": "n = 8 (Al40La8N48)", "r²SCAN+rVV10": 279.0, "r²SCAN": 278.0, "PBEsol": 258.0, "LDA": 268.0, "HSE06": 278.0}, {"member": "n = 12 (Al36La12N48)", "note": "No value in r²SCAN+rVV10. It had 1 of its 24 columns turn over."}], "agreement": {"margin": 1.5, "all methods": {"on_each_member's_sign": {"agree": 3, "disagree": 0}, "on_each_pair's_order": {"agree": 3, "disagree": 0}}, "r²SCAN against r²SCAN+rVV10": {"on_each_member's_sign": {"agree": 3, "disagree": 0}, "on_each_pair's_order": {"agree": 3, "disagree": 0}, "mean_difference": -0.667, "mean_absolute_difference_as_percent_of_the_mean_size": 0.2, "mean_absolute_difference_in_changes_between_members_as_percent_of_their_mean_size": 1.0}, "PBEsol against r²SCAN+rVV10": {"on_each_member's_sign": {"agree": 3, "disagree": 0}, "on_each_pair's_order": {"agree": 3, "disagree": 0}, "mean_difference": -26.0, "mean_absolute_difference_as_percent_of_the_mean_size": 7.8, "mean_absolute_difference_in_changes_between_members_as_percent_of_their_mean_size": 8.6}, "LDA against r²SCAN+rVV10": {"on_each_member's_sign": {"agree": 3, "disagree": 0}, "on_each_pair's_order": {"agree": 3, "disagree": 0}, "mean_difference": -12.0, "mean_absolute_difference_as_percent_of_the_mean_size": 3.6, "mean_absolute_difference_in_changes_between_members_as_percent_of_their_mean_size": 1.9}, "HSE06 against r²SCAN+rVV10": {"on_each_member's_sign": {"agree": 3, "disagree": 0}, "on_each_pair's_order": {"agree": 3, "disagree": 0}, "mean_difference": -2.0, "mean_absolute_difference_as_percent_of_the_mean_size": 0.6, "mean_absolute_difference_in_changes_between_members_as_percent_of_their_mean_size": 1.9}}}]}